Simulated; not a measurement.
{"formula": "Rb3InBi2", "space_group": "Ibam", "property": "spin–orbit splittings at the band edges", "method": {"name": "r²SCAN with spin–orbit coupling", "program": "dft", "known_error": "In our tests on 11 semiconductors with no atom heavier than tellurium, r²SCAN's split-off energies were typically 5% under the measured ones (in Carrier and Wei, arXiv:cond-mat/0403409), while its gaps are usually too narrow, and its spin splittings have had only one test against measurement (Sakano et al., arXiv:1205.3005)."}, "notes": ["The bands, and so the gap, were made self-consistent with spin–orbit coupling, with no atom moved.", "The crystal has an inversion, which with time reversal keeps every level twofold, so no band's spins are split.", "The remaining notes are on the crystal's structure and ground state.", "The ground state's two gaps alone don't show whether spin–orbit coupling has inverted the bands.", "Without spin–orbit coupling, the gap in r²SCAN+rVV10 of a compound of Pb, Bi or Po can be far wider than the real one, as it is in PbTe and Bi₂Te₃.", "With spin–orbit coupling a gap in r²SCAN+rVV10 is usually too narrow, unless the bands are inverted, so it needn't be nearer the real one than the gap without."], "caution": "Some of these results are doubtful; see the notes after them.", "structure": {"cell": {"a": 8.781, "b": 15.905, "c": 7.687}, "sites": [["Rb", "4a", 0, 0, 0.25], ["Rb", "8j", 0.2049, 0.3278, 0], ["In", "4b", 0.5, 0, 0.25], ["Bi", "8j", 0.191, 0.5994, 0]], "relaxed_in": "r²SCAN+rVV10", "starting_structure": "a calculated one from the Alexandria database"}, "values": {"r²SCAN_gap_without_the_coupling_eV": 0.47, "r²SCAN_gap_with_the_coupling_eV": 0.12, "valence_top_at": "Γ", "conduction_bottom_at": "Γ", "valence_spin_splitting_meV": 0, "valence_spin_splitting_coefficient_α_eV_Å": 0, "conduction_spin_splitting_meV": 0, "conduction_spin_splitting_coefficient_α_eV_Å": 0}, "ground_state": {"method": "r²SCAN+rVV10", "program": "dft", "energy_above_hull_meV_per_atom": 0, "magnetic_order": "none"}, "notes_on_the_results": {"notes": ["In so narrow a gap the coupling may have inverted the bands, which this calculation doesn't check.", "Without the coupling, neither edge is a threefold level that lies clear of the other bands, so no split-off energy is given."]}, "run_times": {"this_property": ["r²SCAN single point, 2 runs (12 atoms): 7 s (16 k-points) and 14 s (75 k-points) on 4 vCPUs (AMD EPYC).", "r²SCAN single point with band energies (12 atoms, 48 k-points, bands at 67 k-points): 11 s on 16 vCPUs (AMD EPYC).", "r²SCAN single point with band energies (12 atoms, 48 k-points, bands at 13 k-points): 15 s on 4 vCPUs (AMD EPYC).", "r²SCAN+SOC single point with band energies (12 atoms, 32 k-points, with a search for the band edges over many further k-points): 24 s on 16 vCPUs (AMD EPYC).", "Together these used 12 vCPU-minutes."]}}